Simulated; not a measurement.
{"material": "Pm-3m CuAu₃(111) on P6/mmm BaAg₅(0001)", "family": "joints between two conductors", "design": {"substrate": "BaAg5", "film": "CuAu3", "fit": 1}, "method": "One abrupt interface between two stoichiometric slabs in vacuum, at 0 K, with the film strained to the substrate. Indices are on the axes of each space group's standard setting. Each crystal was relaxed beforehand in r²SCAN+rVV10 in VASP. The learned potential PET-MAD ranked its faces and endings, and with D3 chose the arrangement, and but for magnetic metals and some other magnets set the film's thinning and inner displacements and each slab's far face, which DFT holds as they are. r²SCAN+rVV10 in our DFT code (PAW, 480 eV, dipole correction) relaxed up to 6 Å on each side of the interface, and the same atoms of each slab alone, for up to three pairs of endings. The values are those of the pair with the highest work of separation less the cost of its two cuts, which is the potential's less what the bare slabs gain in DFT.", "check_against_measurements": {"summary": "The works were compared with published values for 30 pairs. The 6 pairs of solid elements, whose values rest on estimated surface energies, were 0.27 J/m² off (root mean square), but the 24 of a metal on a carbide, nitride or boride, mostly measured as liquid drops and then raised by 28% (the median by which the solid metals' calculated surface energies exceed their liquids' measured surface tensions), were 1.3 J/m² too high on average, and their differences hardly beat predicting none (1.15 against 1.26 J/m²). The work functions of 41 faces, nearly all of elements, were 0.31 eV off, and 0.11 eV too low on average. Works between other compounds, and the distance, are unchecked. About a fifth of the library was added after this comparison: most of its magnets, ordered alloys and semimetals, every crystal of over 24 atoms, and those with Pr, Nd or a noble gas.", "properties": {"work of separation": {"bar": "missed, with an error in a change of 1.18 J/m², against a bar of 0.45 and 1.44 for predicting no change", "least_change_taken_as_resolved": "1.45 J/m²"}, "contact potential": {"bar": "missed, with an error in a change of 0.41 eV, against a bar of 0.30 and 0.82 for predicting no change", "least_change_taken_as_resolved": "0.45 eV"}}}, "warnings": ["Nothing tests how far the two crystals would react in time, or whether this interface could be grown. Other faces, endings or oxygen contents can give very different values."], "substrate": {"formula": "BaAg5", "space_group": "P6/mmm", "lattice_lengths_A": [5.825, 5.825, 4.541], "face": "(0001)", "cells_in_the_ending": 1, "outer_planes_before_relaxing": "Ag₃, BaAg₂ at 2.3 Å", "on_the_relaxed_bare_face": "each element's outermost atom lies at a depth of 0.0 Å for Ag and 2.0 Å for Ba", "bare_work_function_eV": 4.16}, "film": {"formula": "CuAu3", "space_group": "Pm-3m", "lattice_lengths_A": [3.999, 3.999, 3.999], "face": "(111)", "cells_in_the_ending": 1, "outer_planes_before_relaxing": "CuAu₃, CuAu₃ at 2.3 Å", "on_the_relaxed_bare_face": "each element's outermost atom lies at a depth of 0.0 Å for Au and 0.2 Å for Cu", "note": "The lattice lengths are the unstrained crystal's, and the bare levels the strained film's.", "bare_work_function_eV": 5.04}, "fit": "1 cell of CuAu₃(111) on 1 of BaAg₅(0001), with [1-10] along [11-20], in 29.4 Å² and 38 atoms; the film is strained by +3.0% and +3.0% in the plane and −3.1% along its normal", "values": {"work_of_separation_J_per_m2": 2.39, "shortest_distance_across_A": 2.77, "contact_potential_eV": 0.88}, "standard_errors": {"work_of_separation_J_per_m2": 0.04, "contact_potential_eV": 0.52, "shortest_distance_across_A": 0.03}, "definitions": {"work_of_separation_J_per_m2": "The energy to part the interface into two relaxed slabs, with the film still strained.", "shortest_distance_across_A": "The shortest distance between an atom of the substrate and one of the film.", "contact_potential_eV": "The film's work function less the substrate's, on the bare faces that join.", "standard_errors": "Rough allowances for tied endings, a field in a slab, charge in r²SCAN's bands or a semimetal's gap on the k-mesh. They aren't statistical, and leave out the method's own error."}, "search": ["the learned potential PET-MAD, with D3's dispersion, relaxed 32 placings of 2 pairs of endings, and has a work of separation of 2.41 J/m² for this one", "BaAg₅ ends, before relaxing and in one cell of its face, in Ag₃, BaAg₂ at 2.3 Å", "CuAu₃ ends, before relaxing and in one cell of its face, in CuAu₃, CuAu₃ at 2.3 Å"], "other_endings": ["in the same DFT with BaAg₅ ending in BaAg₂, Ag₃ at 2.3 Å, which ranks 0.08 J/m² behind: contact potential +1.93 eV and work of separation 2.31 J/m², with a bare work function of 3.11 eV for BaAg₅ and Au–Ag nearest across (its joined cell's furthest atom, of Cu, moved 0.36 Å)", "another pair of endings ties with the first, in this ranking or in the potential's alone, so its values could have come first"], "bonding": "shortest distance across 2.77 Å (Cu–Ag, the film's atom first); contacts within 1.17 times their covalent radii and 0.7 Å of both atoms' shortest: Cu–Ag 10.2 per nm² at 2.77–2.78 Å, Au–Ag 20.4 per nm² at 2.78 Å", "structure": {"cell_A": [[5.825, 0.0, 0.0], [-2.912, 5.045, 0.0], [0.0, 0.0, 35.84]], "symbols": "Ba Ag Ag Ag Ag Ag Ba Ag Ag Ag Ag Ag Ba Ag Ag Ag Ag Ag Cu Au Au Au Cu Au Au Au Cu Au Au Au Cu Au Au Au Cu Au Au Au", "substrate_atoms": 18, "positions_from_the_learned_potential_A": [[0.0, 0.01, 6.58], [0.01, 3.37, 6.77], [2.91, 1.69, 6.77], [-1.45, 2.53, 9.04], [0.01, 5.04, 9.05], [1.46, 2.53, 9.05], [0.0, 0.0, 11.32], [-0.0, 3.36, 11.32], [2.91, 1.68, 11.32], [4.36, 2.52, 13.59], [0.0, 5.04, 13.59], [1.46, 2.52, 13.58], [2.91, 5.03, 16.08], [0.01, 3.35, 15.82], [2.9, 1.68, 15.84], [-1.43, 2.53, 18.08], [0.0, 5.0, 18.08], [1.43, 2.53, 18.1], [2.92, 1.66, 29.09], [1.43, 4.16, 29.25], [-1.41, 4.17, 29.26], [0.0, 1.7, 29.26], [-0.01, 3.34, 27.0], [1.45, 0.82, 26.97], [4.39, 0.81, 26.98], [2.92, 3.36, 26.98], [2.92, 5.03, 24.76], [4.38, 2.5, 24.76], [1.46, 2.5, 24.76], [0.01, 5.03, 24.76], [2.92, 1.67, 22.53], [1.46, 4.19, 22.53], [-1.45, 4.19, 22.54], [0.01, 1.66, 22.53], [0.0, 3.35, 20.32], [1.46, 0.82, 20.28], [4.39, 0.82, 20.27], [2.92, 3.36, 20.27]], "relaxed_positions_A": [[0.0, 0.01, 6.58], [0.01, 3.37, 6.77], [2.91, 1.69, 6.77], [-1.45, 2.53, 9.04], [0.01, 5.04, 9.05], [1.46, 2.53, 9.05], [0.0, 0.0, 11.32], [0.0, 3.36, 11.32], [2.91, 1.68, 11.32], [4.36, 2.52, 13.59], [-0.0, 5.04, 13.59], [1.46, 2.52, 13.58], [2.91, 5.04, 16.15], [0.01, 3.35, 15.81], [2.89, 1.68, 15.84], [-1.43, 2.53, 18.09], [-0.0, 5.0, 18.09], [1.42, 2.53, 18.1], [2.94, 1.65, 29.08], [1.45, 4.15, 29.24], [-1.39, 4.16, 29.25], [0.02, 1.69, 29.25], [0.01, 3.33, 26.99], [1.47, 0.81, 26.97], [4.41, 0.8, 26.97], [2.94, 3.35, 26.97], [2.94, 5.02, 24.75], [4.4, 2.49, 24.75], [1.48, 2.49, 24.75], [0.03, 5.02, 24.75], [2.93, 1.66, 22.53], [1.47, 4.18, 22.53], [-1.44, 4.18, 22.54], [0.02, 1.66, 22.54], [-0.0, 3.35, 20.34], [1.46, 0.83, 20.29], [4.38, 0.83, 20.29], [2.92, 3.36, 20.29]], "largest_force_eV_per_A": 0.05}, "run_times": ["structure search with the learned potential PET-MAD and D3 (38 atoms): 93 s on 16 vCPUs (AMD EPYC).", "r²SCAN+rVV10 relaxation of a slab in our DFT code, 5 runs (18 to 38 atoms): 24 to 89 s each on 16 vCPUs (AMD EPYC, Intel Xeon).", "r²SCAN+rVV10 single point of a slab in our DFT code, 5 runs (18 to 38 atoms): 16 to 194 s each on 16 vCPUs (AMD EPYC, Intel Xeon)."]}